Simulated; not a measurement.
{"formula": "PHSF2", "space_group": "P2_1/c", "property": "orbital make-up of the electronic states", "method": {"name": "r²SCAN+rVV10, with Löwdin's projections of the states", "program": "our DFT code", "known_error": "In our tests on 61 crystals, our DFT code and VASP agreed within 0.05 eV on a centre and 1 point on a share nine times in ten, but another choice of orbitals often changes a share by 10 to 60% of itself, and typically moves a centre by 0.1 eV, or by 0.3 for an early metal's d and 0.7 for a metal's p."}, "notes": ["Our DFT code projects the states on free atoms' orbitals, made orthogonal by Löwdin's method, and our own script averages over energy, so counts and shares are approximate.", "A shell's centre is the mean energy of the middle 80% of its filled states, over all its element's atoms, and its marks are the means around their 10% and 90% points. Its count includes its share of the bonds, so a formally empty shell has one too.", "What a shell has below the lowest energy that is counted, as in the 2s bands of N, O and F, is left out, so its count can be short.", "Energies are from the valence-band top, and states are counted down to −12 eV. A shell may have gaps between its marks, so its centre is a mean and needn't be a level. Weight in a distant band can pull a mark far out, and the centre too.", "The shares of the highest filled and the lowest empty state are means over any states that are degenerate with them. Those within 0.3 eV can differ, since a flatter band nearby can outweigh that state.", "The rest of the states lies in shells that aren't named, such as most elements' outer s, or in no orbital, as between the atoms.", "The remaining notes are on the crystal's structure and ground state.", "In a crystal of molecules, the gap in r²SCAN+rVV10 was typically 35 to 45% narrower than by G₀W₀ in our tests."], "values": {"filled_shells": {"P 3p": {"electrons_per_atom": 1.8, "centre_eV": -6.09, "lower_mark_eV": -9.6, "upper_mark_eV": -0.8}, "H 1s": {"electrons_per_atom": 0.9, "centre_eV": -5.22, "lower_mark_eV": -8.8, "upper_mark_eV": -1.8}, "S 3p": {"electrons_per_atom": 4.5, "centre_eV": -1.1, "lower_mark_eV": -4.1, "upper_mark_eV": -0.1}, "F 2p": {"electrons_per_atom": 5.4, "centre_eV": -6.08, "lower_mark_eV": -8.7, "upper_mark_eV": -4.4}}, "shares_within_0.3_eV_of_the_valence_band_top_percent": {"S 3p": 85, "P 3p": 6, "F 2p": 3, "H 1s": 3, "the rest": 3}, "shares_within_0.3_eV_of_the_conduction_band_bottom_percent": {"P 3p": 53, "S 3p": 10, "F 2p": 8, "H 1s": 1, "the rest": 27}, "shares_of_the_highest_filled_state_percent": {"S 3p": 86, "P 3p": 7, "F 2p": 4, "the rest": 3}, "shares_of_the_lowest_empty_state_percent": {"P 3p": 54, "S 3p": 9, "F 2p": 8, "H 1s": 3, "the rest": 27}}, "structure": {"cell": {"a": 9.196, "b": 4.204, "c": 8.266, "beta": 98.95}, "sites": [["P", "4e", 0.2238, 0.0258, 0.4184], ["H", "4e", 0.262, 0.6996, 0.0415], ["S", "4e", 0.3732, 0.2514, 0.8321], ["F", "4e", 0.1109, 0.2367, 0.4921], ["F", "4e", 0.1128, 0.6624, 0.792]], "relaxed_in": "r²SCAN+rVV10", "starting_structure": "a calculated one from the Materials Project"}, "ground_state": {"method": "r²SCAN+rVV10", "program": "our DFT code", "energy_above_hull_meV_per_atom": 15, "magnetic_order": "none"}, "run_times": {"this_property": ["Our DFT code, r²SCAN+rVV10 single point with density of states (20 atoms, 54 k-points, 546-point k-mesh for the density of states): 28 s on 16 vCPUs (AMD EPYC)."]}}